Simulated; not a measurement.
{"formula": "TlHg6Se4Br5", "space_group": "I4/m", "property": "spin–orbit splittings at the band edges", "method": {"name": "r²SCAN with spin–orbit coupling", "program": "dft", "known_error": "In our tests on 11 semiconductors with no atom heavier than tellurium, r²SCAN's split-off energies were typically 5% under the measured ones (in Carrier and Wei, arXiv:cond-mat/0403409), while its gaps are usually too narrow, and its spin splittings have had only one test against measurement (Sakano et al., arXiv:1205.3005)."}, "notes": ["The bands, and so the gap, were made self-consistent with spin–orbit coupling, with no atom moved.", "The crystal has an inversion, which with time reversal keeps every level twofold, so no band's spins are split.", "Coordinates of k are in the reciprocal axes of the conventional cell.", "The remaining notes are on the crystal's structure and ground state.", "Without spin–orbit coupling, the gap in r²SCAN+rVV10 of a halide of Tl or Pb is typically about 10% too narrow."], "values": {"r²SCAN_gap_without_the_coupling_eV": 2.05, "r²SCAN_gap_with_the_coupling_eV": 2.01, "valence_top_at": "zone-boundary point k = (0.5, 0.5, 0)", "conduction_bottom_at": "Γ", "valence_spin_splitting_meV": 0, "valence_spin_splitting_coefficient_α_eV_Å": 0, "conduction_spin_splitting_meV": 0, "conduction_spin_splitting_coefficient_α_eV_Å": 0}, "structure": {"cell": {"a": 14.535, "c": 8.727}, "sites": [["Tl", "4d", 0, 0.5, 0.25], ["Hg", "8h", 0.1385, 0.2386, 0], ["Hg", "16i", 0.0396, 0.8229, 0.2667], ["Se", "16i", 0.1319, 0.2068, 0.2843], ["Br", "2a", 0, 0, 0], ["Br", "2b", 0, 0, 0.5], ["Br", "8h", 0.0662, 0.6873, 0], ["Br", "8h", 0.1653, 0.4342, 0]], "relaxed_in": "r²SCAN+rVV10", "starting_structure": "a calculated one from the Materials Project"}, "ground_state": {"method": "r²SCAN+rVV10", "program": "dft", "energy_above_hull_meV_per_atom": 1, "magnetic_order": "none"}, "notes_on_the_results": {"notes": ["Without the coupling, neither edge is a threefold level that lies clear of the other bands, so no split-off energy is given."]}, "run_times": {"this_property": ["r²SCAN single point, 2 runs (32 atoms): 6 s (3×3×3 k-mesh) and 13 s (45 k-points) on 16 vCPUs (AMD EPYC).", "r²SCAN single point with band energies, 2 runs (32 atoms, 3×3×3 k-mesh): 29 s (bands at 23 k-points) and 34 s (bands at 39 k-points) on 16 vCPUs (AMD EPYC).", "r²SCAN+SOC single point with band energies (32 atoms, 3×3×3 k-mesh, with a search for the band edges over many further k-points): 53 s on 16 vCPUs (Intel Xeon).", "Together these used 36 vCPU-minutes."]}}